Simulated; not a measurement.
{"formula": "BaY4Si5O17", "space_group": "P2_1/m", "property": "point defect", "of": {"defect": "Si vacancy", "site_is_one_of": [["Si", "2e", 0.0644, 0.25, 0.7807], ["Si", "4f", 0.1968, 0.0608, 0.0956], ["Si", "4f", 0.2284, 0.6358, 0.4927]]}, "method": {"name": "r²SCAN supercell at one k-point, searched from several starting structures in PBEsol, corrected for its size, and set against HSE06's band edges", "program": "VASP 6.6.1, with our DFT code for the band edges and the permittivity, and pydefect 0.10.1 for the correction", "known_error": "This sort of defect wasn't checked systematically, but donors' levels deeper than 0.1 eV were 0.4 eV from measured ones on average, and anion vacancies' 0.6 eV; formation energies were 0.5 eV off for Schottky and Frenkel pairs, nearly all in halides, and a like calculation of neutral oxygen vacancies was 0.8 eV off."}, "notes": ["Charges from +2 to −4 were calculated, in a supercell of 162 atoms whose images lie 10.0 Å apart. There, at one mean-value k-point, away from Γ, VASP relaxed 60 defect structures with PBEsol, and then, with r²SCAN, the best at each charge that the defect held. A relaxation stops, often at its first step in the second functional, once it is predicted to gain under 4 meV more in the first or 8 meV in the second, and that gain is counted. One that runs out of steps may have up to 50 meV left. The size correction (after Kumagai and Oba) uses a static permittivity of 8.8 to 10.8 by axis.", "Only the nearest neighbours are listed, so longer bonds may be left out.", "The remaining notes are on the crystal's structure and ground state.", "The gap in r²SCAN is typically 20 to 30% too narrow, by our tests."], "caution": "Some of these results are doubtful; see the notes after them.", "structure": {"cell": {"a": 5.542, "b": 19.794, "c": 6.881, "beta": 106.65}, "sites": [["Ba", "2e", 0.2433, 0.25, 0.3107], ["Y", "4f", 0.3011, 0.0389, 0.6182], ["Y", "4f", 0.3523, 0.6584, 0.0185], ["Si", "2e", 0.0644, 0.25, 0.7807], ["Si", "4f", 0.1968, 0.0608, 0.0956], ["Si", "4f", 0.2284, 0.6358, 0.4927], ["O", "2a", 0, 0, 0], ["O", "2e", 0.3559, 0.25, 0.9186], ["O", "2e", 0.8665, 0.25, 0.9142], ["O", "4f", 0.0184, 0.1837, 0.6304], ["O", "4f", 0.0437, 0.1284, 0.1151], ["O", "4f", 0.1031, 0.5635, 0.5188], ["O", "4f", 0.3624, 0.6735, 0.703], ["O", "4f", 0.3696, 0.0732, 0.9412], ["O", "4f", 0.3741, 0.0342, 0.3131], ["O", "4f", 0.4194, 0.6295, 0.3516]], "relaxed_in": "r²SCAN", "starting_structure": "a calculated one from the Materials Project"}, "values": {"stable_charges": null, "transition_levels": null, "formation_energy_with_fermi_level_at_valence_band_top_eV": null, "formation_energy_with_fermi_level_in_mid_gap_eV": null}, "ground_state": {"method": "r²SCAN", "program": "our DFT code", "energy_above_hull_meV_per_atom": 0, "magnetic_order": "none"}, "notes_on_the_results": {"notes": ["The band edges are HSE06's, by our DFT code, 6.6 eV apart. Aligned by the mean electrostatic potential, HSE06's valence-band top lies 0.81 eV below r²SCAN's, and its conduction-band bottom 0.28 eV above r²SCAN's, whose gap is 5.56 eV with the supercell's settings. Unless it is said below, a deep level stays put while those edges move, so its depth changes by that edge's shift.", "The defect's levels aren't settled, since at a charge of 0, −1 and −4 a run didn't finish or didn't settle.", "The study goes on without counting those runs of the defect, so none of the numbers below is settled. That leaves no calculated state at a charge of −4, though one there may be stable. It may lie far lower, so any formation energy below may be far too high, and any charge beyond those that were calculated is a guess. As the Fermi level rises through the gap, the defect's charge goes from +2 to +1, then 0, then −2, then −3. (+2/+1) lies 1.28 eV above the valence-band top and 5.37 eV below the conduction-band bottom. (+1/0) lies 1.98 eV above the valence-band top and 4.66 eV below the conduction-band bottom. (0/−2) lies 2.63 eV above the valence-band top and 4.01 eV below the conduction-band bottom. It takes more than one electron at once (negative U), and there the charge −1 lies 0.13 eV higher. (−2/−3) lies 2.75 eV above the valence-band top and 3.90 eV below the conduction-band bottom.", "At a charge of −3, with one unpaired electron and 81% of the atoms' spin on one O, its 4 nearest O (at first 1.62 to 1.65 Å away) move by 0.4 to 0.6 Å outwards. At a charge of −2, one O atom nearby moves 2.5 Å, into the empty site, and then has 1 O at 1.50 Å, while one other O atom moves 1.5 Å away from the site. At a charge of 0, one O atom nearby moves 1.6 Å, into the empty site, and then has 2 O at 1.46 Å. At a charge of +1, with one unpaired electron and 59% of the atoms' spin on two O, one O atom nearby moves 1.7 Å, into the empty site, and then has 2 O at 1.39 Å. At a charge of +2, one O atom nearby moves 1.6 Å, into the empty site, and then has 2 O at 1.40 to 1.43 Å, while one other O atom moves 1.4 Å, and 4 atoms have between them formed 3 O–O bonds of 1.40 to 1.49 Å.", "Formation energy, not settled: 4.19 eV with the Fermi level in mid-gap (2.88 eV at the valence-band top and −5.78 eV at the conduction-band bottom), under the conditions of growth that favour the defect most, with a chemical potential, counted from the element at 0 K, of −7.11 eV for Si, in equilibrium with O₂ gas at 1000 K and 1 bar, solid Y₂Si₂O₇ from the Materials Project and solid Y₂SiO₅ from the Materials Project. Under the conditions that favour it least, it costs 7.11 eV more. Where the energy is below zero, the defect would form until it had moved the Fermi level.", "At a charge of 0 the defect can capture an electron from the conduction-band bottom, which frees 3.87 eV. Its luminescence isn't settled, since its levels aren't, so these numbers are only for information. The atoms then rearrange, by 15.0 amu^½ Å in mass-weighted distance, and give 3.61 eV to phonons, so the emission peaks at 0.27 eV. Of that relaxation, 0.29 eV is the correction for the cell's size, mostly for the ions' polarisation beyond it. The motion and its forces are only those within the cell. An atom moves by 1.5 Å or more, so that distance is too long if a like site lies nearer. By the forces that set off that motion, the phonons' mean energy is 51 meV, and so the Huang–Rhys factor is 71. That makes the band 1.01 eV wide at half its height in the cold, and 1.16 eV at 300 K. The two states' parabolas cross 0.01 eV up, which is the classical barrier to capture without light. Any error in HSE06's gap passes into these energies. This capture is at the level (0/−1), 2.77 eV above the valence-band top and 3.87 eV below the conduction-band bottom. That isn't among the levels above, since the state at a charge of −1 misses being stable by 0.13 eV where it comes nearest. In that state, with one unpaired electron and 66% of the atoms' spin on one O, one O atom nearby moves 1.4 Å towards the site, and then has 1 O at 1.35 Å, while 2 other O atoms move 0.7 Å away from the site.", "At a charge of +2, 0, −1, −2 and −4 at least one starting structure didn't settle, or rearranged the whole cell, and is left out. It didn't settle on every site, so a lower one may have been missed. At a charge of −2 or above, the vacancy's holes can bond the anions around it in many ways. So further starting structures brought those anions together, or moved one towards the empty site. The most promising new structures, if any, were also relaxed in r²SCAN, and count where it finds them clearly lower. A still lower one isn't ruled out."]}, "run_times": {"this_property": ["Our DFT code, r²SCAN single point (54 atoms, 12 k-points): 11 s on 16 vCPUs (AMD EPYC).", "Our DFT code, HSE06 single point with band energies (54 atoms, 10 k-points, bands at 2 k-points): 4.4 min on 32 vCPUs (AMD EPYC).", "Our DFT code, r²SCAN single point with band energies (54 atoms, 24 k-points, bands at 4 k-points): 20 s on 16 vCPUs (AMD EPYC).", "Our DFT code, r²SCAN DFPT Γ-point phonons, permittivity and Born charges with their ground state (54 atoms, 12 k-points, further k-points of its own for the field's response): 5.2 min on 16 vCPUs (AMD EPYC).", "pydefect, finite-size charge corrections, 45 runs: 2 to 6 s each on 4 vCPUs, summing to 2.6 min.", "Its runs, timed or not, include those on the perfect crystal, and any on an element, but not those behind its hull of competing phases."]}}